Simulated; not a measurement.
{"formula": "LiRhGeO4", "space_group": "Imma", "property": "electric field gradients and quadrupole couplings", "method": {"name": "r²SCAN", "program": "dft", "known_error": "In our tests on 74 crystals, 83 quadrupole couplings of various elements lay typically 10% from the measured ones, and within 25% four times in five, though small ones can be far off."}, "notes": ["The gradients are for atoms at rest. Vzz is the tensor's principal value of largest size. A coupling is the size of eQVzz/h, for the isotope's tabulated quadrupole moment Q (Stone, IAEA, INDC(NDS)-0833, 2021). A site's number counts its element's sites in the structure's order.", "The remaining notes are on the crystal's structure and ground state.", "In our tests on compounds of Rh, Ir, Pd, Pt or Au with oxygen or a halogen, the gap in r²SCAN was typically 30 to 50% narrower than HSE06's, which may itself be too wide."], "caution": "Some of these results are doubtful; see the notes after them.", "values": {"sites": {"Li": {"Vzz_1e21_V_per_m2": -0.025, "asymmetry": 0.81, "Vzz_axis": "along c", "isotope": "7Li", "quadrupole_coupling_size_MHz": 0.024, "highest_NQR_line_MHz": 0.013}, "Rh": {"Vzz_1e21_V_per_m2": 1.88, "asymmetry": 0.93}, "Ge": {"Vzz_1e21_V_per_m2": -5.73, "asymmetry": 0.56, "isotope": "73Ge", "quadrupole_coupling_size_MHz": 27.2, "highest_NQR_line_MHz": 4.41}, "O1": {"Vzz_1e21_V_per_m2": -4.52, "asymmetry": 0.03, "isotope": "17O", "quadrupole_coupling_size_MHz": 2.8, "highest_NQR_line_MHz": 0.839}, "O2": {"Vzz_1e21_V_per_m2": -4.9, "asymmetry": 0.27, "isotope": "17O", "quadrupole_coupling_size_MHz": 3.04, "highest_NQR_line_MHz": 0.898}}}, "structure": {"cell": {"a": 5.756, "b": 6.047, "c": 8.353}, "sites": [["Li", "4e", 0, 0.25, 0.6229], ["Rh", "4a", 0, 0, 0], ["Ge", "4c", 0.25, 0.25, 0.25], ["O", "8h", 0, 0.0354, 0.2441], ["O", "8i", 0.2343, 0.25, 0.0254]], "relaxed_in": "r²SCAN", "starting_structure": "a calculated one from the Materials Project"}, "ground_state": {"method": "r²SCAN", "program": "dft", "energy_above_hull_meV_per_atom": 0, "magnetic_order": "none"}, "notes_on_the_results": {"notes": ["Where the asymmetry is near 1, Vzz's sign and axis say little."]}, "run_times": {"this_property": ["r²SCAN single point with electric field gradients (14 atoms, 288 k-points): 25 s on 4 vCPUs (Intel Xeon)."]}}